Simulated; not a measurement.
{"formula": "Sr2TmSbO6", "space_group": "P2_1/c", "property": "relaxed structure and formation energy", "method": {"name": "r²SCAN", "program": "our DFT code", "known_error": "On compounds of trivalent lanthanides with 4f in the core in our tests, it missed measured volumes by 1.5% and five formation enthalpies by 0.1 eV per atom on average. Its competing phases and elements may have used one too. Put on one zero, their energies agreed within 0.13 meV per atom in nine of ten, but about one magnetic run in fifty ended in another state."}, "notes": ["A learned potential took the relaxation's first steps, and DFT finished it. No distortion of lower symmetry was looked for, except any that an order of spins or orbitals brings, so the crystal may be unstable against one.", "The values with spin–orbit coupling rest on a further run, with no atom moved. All the others leave it out.", "The hull is built from a list of measured and predicted phases of these elements, in the same method. Most of those were relaxed by a learned potential and then loosely by DFT, which in a few left the potential's cell as it was.", "A label such as O1 counts that element's sites, in the structure's order.", "Tm is calculated as trivalent, with its 4f electrons held in the core, so their moment and levels are left out. Its PAW file is pslibrary's, regenerated with an added f projector that was set by agreement with VASP.", "The gap in r²SCAN is usually too narrow, but the 4f levels that are left out, above all Pr's and Tb's, can really lie inside a wide gap, and make the real one narrower still.", "Its values with spin–orbit coupling are our DFT code's without it, plus the changes that VASP finds in r²SCAN, since our DFT code can't add it with our PAW files that hold 4f electrons in the core."], "caution": "Some of these results are doubtful; see the notes after them.", "values": {"formation_energy_eV_per_atom": -2.988, "energy_above_hull_meV_per_atom": 0, "band_gap_eV": 4.7, "gap_is_direct": false, "least_direct_gap_eV": 4.76, "density_g_per_cm3": 6.78, "volume_Å3_per_atom": 13.77, "magnetic_order_without_4f_moments": "none", "formation_energy_with_spin_orbit_eV_per_atom": -2.981, "band_gap_with_spin_orbit_eV": 4.7, "least_direct_gap_with_spin_orbit_eV": 4.76, "dimensions_of_bonding": 3, "is_polar": false, "nearest_neighbours_Å": {"Sb–O": 1.99, "Tm–O": 2.19, "Sr–O": 2.54}, "neighbours": {"Sr": "10 O at 2.54 to 3.27 Å [2 more O at 3.39 to 3.42 Å]", "Tm": "6 O at 2.19 Å [TmO₆ octahedron]", "Sb": "6 O at 1.99 Å [SbO₆ octahedron]", "O1": "1 Sb at 1.99 Å, 1 Tm at 2.19 Å and 4 Sr (2 at 2.54 to 2.69 and 2 at 3.20 to 3.27 Å)", "O2": "1 Sb at 1.99 Å, 1 Tm at 2.19 Å and 3 Sr (1 at 2.57, 1 at 2.79 and 1 at 2.91 Å)", "O3": "1 Sb at 1.99 Å, 1 Tm at 2.19 Å and 3 Sr (1 at 2.56, 1 at 2.80 and 1 at 2.89 Å)"}, "shortest_distances_of_other_pairs_Å": {"Sr–Sb": 3.42, "Sr–Tm": 3.42}, "lowest_mixture_of_other_formulas": [{"formula": "Sr6Sb2O11", "space_group": "P1", "share_of_atoms": 0.475, "formation_energy_eV_per_atom": -2.655, "structure_is_by_analogy": true}, {"formula": "Sr2Sb2O7", "space_group": "Imma", "share_of_atoms": 0.275, "formation_energy_eV_per_atom": -2.335, "structure_is_from": "the Materials Project"}, {"formula": "Tm2O3", "space_group": "Ia-3", "share_of_atoms": 0.25, "formation_energy_eV_per_atom": -4.005, "structure_is_from": "the Materials Project"}], "energy_above_that_mixture_meV_per_atom": -84}, "measured": ["Measured on Sr2TmSbO6 (tetragonal): density 6.86 g/cm³."], "structure": {"cell": {"a": 5.784, "b": 5.813, "c": 10.011, "beta": 125.12}, "sites": [["Sr", "4e", 0.2569, 0.0285, 0.7505], ["Tm", "2a", 0, 0, 0], ["Sb", "2d", 0.5, 0, 0.5], ["O", "4e", 0.1926, 0.016, 0.2626], ["O", "4e", 0.2664, 0.7059, 0.0363], ["O", "4e", 0.3343, 0.2286, 0.0377]], "relaxed_in": "r²SCAN", "before_relaxation": {"source": "a calculated one from the Open Quantum Materials Database", "space_group": "P2_1/c", "cell": {"a": 5.785, "b": 5.817, "c": 10.029, "beta": 125.13}, "sites": [["Sr", "4e", 0.2561, 0.032, 0.7504], ["Tm", "2a", 0, 0, 0], ["Sb", "2d", 0.5, 0, 0.5], ["O", "4e", 0.1893, 0.0173, 0.2618], ["O", "4e", 0.2628, 0.7031, 0.0372], ["O", "4e", 0.338, 0.2241, 0.0385]]}}, "notes_on_the_results": {"notes": ["The formation energy is relative to fcc Sr (ferromagnetic in r²SCAN, unlike the real metal; the moments lower it by about 8 meV per atom), hcp Tm (with weak ferromagnetic 5d moments in r²SCAN; another order or stacking of that metal may lie slightly lower), rhombohedral Sb and O₂ molecules.", "Learned potentials relaxed some other structures of this formula and put them higher, and DFT didn't calculate them, so one may still be lower. The nearest is in space group Fm-3m, and is estimated to lie about 40 meV per atom higher.", "The relaxed crystal is itself among the listed phases, one built by analogy with a form of Sr₂HoSbO₆.", "Formation energies here have false steps from one lanthanide to the next. In our tests against measurement, and relative to La₂O₃, the sesquioxides in plain r²SCAN are bound too weakly by 0.4 eV for each Pr, 0.25 for Nd and 0.1 for Sm, and too strongly for Tb to Tm. The steps are smaller in alloys. The energy above the hull mostly cancels these steps. These calculations overstate the lanthanides' contraction. In our r²SCAN tests against measured cells, insulators' volumes were typically 2% too large with Pr or Nd and 1 to 2% too small with Dy to Tm, against 0.5% too large with Y, La or Lu.", "No moments survive from a start with parallel spins.", "The band gap is indirect, from the zone-boundary point k = (0.5, 0.5, −0.5) to Γ. The least direct gap lies at Γ. Here k is in the reciprocal axes of the conventional cell.", "In VASP's r²SCAN, the gap with spin–orbit coupling is 4.68 eV, against 4.68 eV without it."]}, "run_times": {"relaxation_and_ground_state": ["The learned potential PET-OMat, first guess at the structure, which DFT may not use (20 atoms): 11 s on 4 vCPUs (AMD EPYC).", "Our DFT code, r²SCAN single point (20 atoms, 36 k-points, spin-polarised): 14 s on 4 vCPUs (AMD EPYC).", "Our DFT code, r²SCAN single point (20 atoms, 150 k-points): 10 s on 16 vCPUs (AMD EPYC).", "Our DFT code, r²SCAN relaxation (20 atoms, 36 k-points, 5 steps): 9 s on 16 vCPUs (AMD EPYC).", "Our DFT code, r²SCAN single point with band energies (20 atoms, 36 k-points, bands at 96 k-points): 12 s on 16 vCPUs (AMD EPYC).", "Our DFT code, r²SCAN single point with band energies (20 atoms, 36 k-points, bands at 25 k-points): 22 s on 4 vCPUs (AMD EPYC)."]}}